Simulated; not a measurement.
{"formula": "Mg2ZnTe3", "space_group": "Cc", "property": "point defect", "of": {"defect": "Te vacancy", "site": ["Te", "4a", 0.3824, 0.077, 0.1364]}, "method": {"name": "DD-RSH-CAM supercell at one k-point, with the atoms held where r²SCAN+rVV10 left them after a search in PBEsol, and corrected for its size", "program": "VASP 6.6.1, with our DFT code for the band gap and the permittivities, and pydefect 0.10.1 for the correction", "known_error": "Seven anion vacancies' levels were 0.2 eV from measured ones on average."}, "notes": ["VASP then ran DD-RSH-CAM on seven of the defect's structures and on the perfect cell, with the atoms held. Those are the states that were stable in r²SCAN or might become so, and the hybrid hasn't tested any other charge. The valence-band top is the perfect cell's highest level, moved by r²SCAN's step from its k-point to the true top, and the gap of 3.5 eV is DD-RSH-CAM's by our DFT code. These values leave out spin–orbit coupling, which narrows the ground state's gap by 0.25 eV. DD-RSH-CAM's share of exact exchange falls from 100% at short range to 17% at long range, which is the inverse of the crystal's electronic permittivity, and is half way between at 0.4 Å.", "Only the nearest neighbours are listed, so longer bonds may be left out.", "The remaining notes are on the crystal's structure and ground state.", "The gap in r²SCAN+rVV10 is typically 20 to 30% too narrow, by our tests.", "With spin–orbit coupling a gap in r²SCAN+rVV10 is usually too narrow, so it needn't be nearer the real one than the gap without."], "caution": "Some of these results are doubtful; see the notes after them.", "structure": {"cell": {"a": 7.737, "b": 13.444, "c": 7.714, "beta": 109.17}, "sites": [["Mg", "4a", 0, 0.0841, 0], ["Mg", "4a", 0.0006, 0.253, 0.5006], ["Zn", "4a", 0.0012, 0.4199, 0.0014], ["Te", "4a", 0.3633, 0.4159, 0.1189], ["Te", "4a", 0.3799, 0.2421, 0.6199], ["Te", "4a", 0.3824, 0.077, 0.1364]], "relaxed_in": "r²SCAN+rVV10", "starting_structure": "a calculated one from the Alexandria database"}, "values": {"host_band_gap_eV": 3.54, "stable_charges": [2, 0, -2], "transition_levels": [{"charges": "+2/0", "above_valence_band_eV": 1.78, "below_conduction_band_eV": 1.76}, {"charges": "0/-2", "above_valence_band_eV": 2.62, "below_conduction_band_eV": 0.92}]}, "ground_state": {"method": "r²SCAN+rVV10", "program": "our DFT code", "energy_above_hull_meV_per_atom": 14, "magnetic_order": "none"}, "notes_on_the_results": {"notes": ["Charges from +2 to −4 were calculated, in a supercell of 48 atoms whose images lie 11.8 Å apart. There, at one mean-value k-point, away from Γ, VASP relaxed 21 defect structures with PBEsol, and then, with r²SCAN+rVV10, the best at each charge that the defect held. A relaxation stops, often at its first step in the second functional, once it is predicted to gain under 4 meV more in the first or 8 meV in the second, and that gain is counted. One that runs out of steps may have up to 50 meV left. The size correction (after Kumagai and Oba) uses a static permittivity of 8.2. Of three sites it is on the one that is lowest at a charge of +2, by 0.14 and 0.16 eV in PBEsol. Its other charges were started only there, and on another site its levels may differ.", "As the Fermi level rises through the gap, the defect's charge goes from +2 to 0, then −2. (+2/0) lies 1.78 eV above the valence-band top and 1.76 eV below the conduction-band bottom. It takes more than one electron at once (negative U), and there the charge +1 lies 0.22 eV higher. (0/−2) lies 2.62 eV above the valence-band top and 0.92 eV below the conduction-band bottom. It takes more than one electron at once (negative U), and there the charge −1 lies 0.12 eV higher.", "Counting from the valence-band top, the study from r²SCAN+rVV10's energies, in HSE06's gap of 2.9 eV, has (+2/0) at 1.36 eV; (0/−2) at 2.24 eV. That puts (+2/0) 1.57 eV and (0/−2) 0.69 eV below HSE06's conduction-band bottom.", "At a charge of +2, its 2 nearest Zn (at first 2.65 Å away) move about 0.7 Å outwards, and its 2 nearest Mg (at first 2.79 Å away) move about 0.7 Å outwards. At a charge of 0, its 2 nearest Zn (at first 2.65 Å away) move by up to 0.7 Å outwards and 0.8 Å inwards, and its 2 nearest Mg (at first 2.79 Å away) move about 0.5 Å inwards. At a charge of −2, one Zn atom nearby moves 1.4 Å, and then has 1 Mg at 2.66 Å and 2 Te at 2.85 Å, while one other Zn atom moves 1.2 Å towards the site."]}, "run_times": {"this_property": ["Our DFT code, r²SCAN DFPT permittivity and Born charges with their ground state (12 atoms, 36 k-points, further k-points of its own for the field's response): 7.0 min on 4 vCPUs (Intel Xeon Platinum 8259CL).", "Our DFT code, RPA@r²SCAN dielectric matrix at one q-point with its ground state (12 atoms, 1 k-point, 1,581 empty bands, 150 eV screening cutoff): 90 s on 16 vCPUs (Intel Xeon).", "Our DFT code, DD-RSH-CAM single point (12 atoms, 3×3×3 k-mesh): 69 s on 16 vCPUs (AMD EPYC).", "Our DFT code, DD-RSH-CAM's screened stand-in single point with band energies (12 atoms, 3×3×3 k-mesh, bands at 3 k-points): 2.5 min on 16 vCPUs (Intel Xeon 6975P-C).", "Our DFT code, r²SCAN single point, 2 runs (12 atoms): 28 s (3×3×3 k-mesh) and 40 s (5×5×5 k-mesh) on 4 vCPUs.", "Our DFT code, r²SCAN single point with band energies, 3 runs (12 atoms): from 17 s (4×4×4 k-mesh, bands at 4 k-points) to 2.6 min (3×3×3 k-mesh, bands at 80 k-points) on 4 vCPUs, summing to 3.2 min.", "Our DFT code, HSE06 single point with band energies (12 atoms, 3×3×3 k-mesh, bands at 3 k-points): 75 s on 16 vCPUs (AMD EPYC).", "Our DFT code, r²SCAN DFPT Γ-point phonons, permittivity and Born charges with their ground state (12 atoms, 36 k-points, further k-points of its own for the field's response): 8.8 min on 4 vCPUs (Intel Xeon Platinum 8259CL).", "pydefect, finite-size charge corrections, 30 runs: 2 to 4 s each on 4 vCPUs, summing to 81 s.", "Its runs, timed or not, include those on the perfect crystal, and the semilocal search for the defect's structures."]}}